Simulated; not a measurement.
{"formula": "Zn2TiO4", "space_group": "P4_322", "property": "point defect", "of": {"defect": "interstitial Ti"}, "method": {"name": "r²SCAN supercell at one k-point, searched from several starting structures in PBEsol, corrected for its size, and set against HSE06's band edges", "program": "VASP 6.6.1, with our DFT code for the band edges and the permittivity, and pydefect 0.10.1 for the correction", "known_error": "This sort of defect wasn't checked systematically, but donors' levels deeper than 0.1 eV were 0.4 eV from measured ones on average, and anion vacancies' 0.6 eV; formation energies were 0.5 eV off for Schottky and Frenkel pairs, nearly all in halides, and a like calculation of neutral oxygen vacancies was 0.8 eV off."}, "notes": ["Charges from +4 to +2 were calculated, in a supercell of 112 atoms whose images lie 11.9 Å apart. There, at one mean-value k-point, away from Γ, VASP relaxed ten defect structures with PBEsol, and then, with r²SCAN, the best at each charge that the defect held. A relaxation stops, often at its first step in the second functional, once it is predicted to gain under 4 meV more in the first or 8 meV in the second, and that gain is counted. One that runs out of steps may have up to 50 meV left. The size correction (after Kumagai and Oba) uses a static permittivity of 20 to 27 by axis.", "Where Ti has a partly filled d or f shell, its levels are less sure, since r²SCAN misplaces such a shell.", "Each charge's spin was chosen at a k-point that splits degenerate levels, and in PBEsol unless another came close there, so a higher one may be the true one. Only its likeliest places were calculated, so a lower one may have been missed. Only the nearest neighbours are listed, so longer bonds may be left out. In such a compound of Ti, HSE06's gap may be too wide as well as too narrow, and the levels' depths err with it. The edges' error also passes into the formation energies of charged states, and of those with a shallow or localised carrier.", "The remaining notes are on the crystal's structure and ground state.", "The gap in r²SCAN is typically 20 to 30% too narrow, by our tests."], "caution": "Some of these results are doubtful; see the notes after them.", "values": {"host_band_gap_eV": 4.16, "stable_charges": [4, 3, 2], "further_charges_may_be_stable": true, "transition_levels": [{"charges": "+4/+3", "above_valence_band_eV": 2.98, "below_conduction_band_eV": 1.18}, {"charges": "+3/+2", "above_valence_band_eV": null, "below_conduction_band_eV": null}], "formation_energy_with_fermi_level_at_valence_band_top_eV": {"+4": -8.7, "+3": -5.72, "+2": null}, "formation_energy_with_fermi_level_in_mid_gap_eV": -0.38, "growth_for_these_energies": {"favours_the_defect": "most", "chemical_potentials_from_elements_at_0_K_eV": {"Ti": -3.5}, "in_equilibrium_with": ["the phases into which the crystal would decompose, in its place", "elemental Zn", "solid ZnO from the Materials Project", "solid Zn₂Ti₃O₈ from the Materials Project"]}, "opposite_growth": {"chemical_potentials_from_elements_at_0_K_eV": {"Ti": -7.85}, "in_equilibrium_with": ["the phases into which the crystal would decompose, in its place", "O₂ gas at 1000 K and 1 bar", "solid ZnO from the Materials Project", "solid Zn₂Ti₃O₈ from the Materials Project"], "adds_to_formation_energy_eV": 4.35}, "unpaired_electrons": {"+4": 0, "+3": 1}, "capture_of_a_carrier": {"charge_before": 3, "captures": "hole", "zero_phonon_line_eV": 2.98, "relaxation_energy_eV": 0.98, "mean_phonon_energy_meV": null, "huang_rhys_factor": null, "classical_barrier_to_nonradiative_capture_eV": null, "emission_peak_if_radiative_eV": 2.01, "emission_width_at_300_K_eV": 0.65}}, "structure": {"cell": {"a": 5.999, "c": 8.38}, "sites": [["Zn", "4a", 0, 0.2432, 0], ["Zn", "4c", 0.2534, 0.2534, 0.625], ["Ti", "4b", 0.5, 0.2376, 0], ["O", "8d", 0.0244, 0.2646, 0.2503], ["O", "8d", 0.265, 0.4844, 0.0168]], "relaxed_in": "r²SCAN", "starting_structure": "a measured one from the Crystallography Open Database"}, "ground_state": {"method": "r²SCAN", "program": "our DFT code", "energy_above_hull_meV_per_atom": 13, "magnetic_order": "none"}, "notes_on_the_results": {"notes": ["Aligned by the mean electrostatic potential, HSE06's valence-band top lies 0.85 eV below r²SCAN's, and its conduction-band bottom 0.54 eV above r²SCAN's, whose gap is 2.76 eV with the supercell's settings. Unless it is said below, a deep level stays put while those edges move, so its depth changes by that edge's shift.", "The level (+3/+2) isn't given: a further electron may well be held like the one before it, but this method can't show how deeply. It isn't known whether the defect can turn negative.", "At a charge of +4, it has 5 O at 1.79 to 2.00 Å, and one Zn atom has moved 1.4 Å away from it. At a charge of +3, with one unpaired electron and 78% of the atoms' spin on one Ti, it has 6 O at 1.88 to 2.26 Å, and one Zn atom has moved 1.4 Å away from it.", "These energies put the crystal 13 meV per atom above its competing phases of other formulas, which is within the functional's error, so it is taken as level with them, which narrows the chemical potentials' range or fixes them. From its element at 0 K, whatever else that would form, it costs 3.50 eV less.", "At a charge of +3 the defect can capture a hole from the valence-band top, which frees 2.98 eV. The atoms then rearrange, by 18.5 amu^½ Å in mass-weighted distance, and give 0.98 eV to phonons, so the emission peaks at 2.01 eV. Of that relaxation, 0.37 eV is the correction for the cell's size, mostly for the ions' polarisation beyond it. The motion and its forces are only those within the cell. An atom moves by 1.5 Å or more, so that distance is too long if a like site lies nearer. By the forces that set off that motion, the phonons' mean energy is 68 meV, and so the Huang–Rhys factor is 14. That makes the band 0.61 eV wide at half its height in the cold, and 0.65 eV at 300 K. The two states' parabolas cross 1.0 eV up, which is the classical barrier to capture without light. Any error in HSE06's gap passes into these energies. One pair of parabolas doesn't describe so long a move, so the phonons' energy, the Huang–Rhys factor and the barrier can't be trusted. This isn't the light of a transition within Ti's own d or f shells, which wasn't calculated. The hole is taken from its band's edge, though by this method it first traps itself in this crystal, by 0.47 eV, which would lower the zero-phonon line by as much. In our tests in GaN, this method's emission peaks were 0.15 to 0.9 eV too low.", "These further numbers aren't settled. By r²SCAN's own states, at +4, +3 and +2, (+3/+2) lies 0.66 eV inside the conduction band. A carrier in a wide orbital is counted from its band edge there, and moves with it from r²SCAN to HSE06. The energy of so spread an electron depends on the cell. At its one k-point, the perfect crystal's lowest empty level lies 0.07 eV above the conduction-band bottom.", "Whether a charge more negative than +2 is stable isn't known, since that turns on an energy that this method can't give.", "These numbers aren't settled, and are only for information. With the Fermi level at the valence-band top, the formation energy came out at −1.81 eV or less at a charge of +2, 2.15 eV or less at +1 and 6.26 eV or less at 0. A bound isn't a run's energy, but that of the next charge with a weakly bound carrier added.", "O₂ is taken as no richer than at 1000 K and 1 bar, and all else is at 0 K. With the Fermi level less than 2.18 eV above the valence-band top its energy is below zero, so it would form until it had pushed the Fermi level back."]}, "run_times": {"this_property": ["Our DFT code, r²SCAN single point (28 atoms, 36 k-points): 11 s on 4 vCPUs (AMD EPYC 9R45).", "Our DFT code, HSE06 single point with band energies (28 atoms, 32 k-points, bands at 3 k-points): 2.1 min on 16 vCPUs (AMD EPYC).", "Our DFT code, r²SCAN single point with band energies (28 atoms, 64 k-points, bands at 4 k-points): 30 s on 4 vCPUs (AMD EPYC).", "Our DFT code, r²SCAN DFPT Γ-point phonons, permittivity and Born charges with their ground state (28 atoms, 64 k-points, further k-points of its own for the field's response): 11 min on 4 vCPUs (Intel Xeon Platinum 8259CL).", "pydefect, finite-size charge corrections, 15 runs: 2 to 3 s each on 4 vCPUs, summing to 37 s.", "Its runs, timed or not, include those on the perfect crystal, and any on an element, but not those behind its hull of competing phases."]}}